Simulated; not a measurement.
{"formula": "Cs2SrCo3F12", "space_group": "C2/m", "property": "electric field gradients and quadrupole couplings", "method": {"name": "r²SCAN+U (U = 2.3 eV on Co)", "program": "dft", "known_error": "In our tests on 74 crystals, none a known magnet or with a U, 83 quadrupole couplings lay typically 10% from the measured ones, but small ones can be far off, and in four salts with nearly degenerate d orbitals Fe's Mössbauer splittings were mostly 1.6 to 3 times too large."}, "notes": ["The gradients are for atoms at rest. Vzz is the tensor's principal value of largest size. A coupling is the size of eQVzz/h, for the isotope's tabulated quadrupole moment Q (Stone, IAEA, INDC(NDS)-0833, 2021). A site's number counts its element's sites in the structure's order.", "The remaining notes are on the crystal's structure and ground state.", "In our tests on five chlorides and bromides, the gap in r²SCAN with a U was up to 1.5 eV too narrow. We have tested no fluoride, whose gap may be several eV too narrow.", "r²SCAN+U can choose the wrong magnetic order, or give one to a crystal that really has none.", "With a U, an order of the d orbitals can distort a crystal far more than it really does."], "caution": "The crystal's structure or ground state is in some doubt; see the notes after the results.", "values": {"sites": {"Cs": {"Vzz_1e21_V_per_m2": -3.05, "asymmetry": 0.76, "isotope": "133Cs", "quadrupole_coupling_size_MHz": 0.253, "highest_NQR_line_MHz": 0.051}, "Sr": {"Vzz_1e21_V_per_m2": -7.67, "asymmetry": 0.76, "isotope": "87Sr", "quadrupole_coupling_size_MHz": 56.6, "highest_NQR_line_MHz": 8.97}, "Co1": {"Vzz_1e21_V_per_m2": 9.01, "asymmetry": 0.46, "Vzz_axis": "at 60° to its shortest bond (to F)", "isotope": "59Co", "quadrupole_coupling_size_MHz": 91.5, "highest_NQR_line_MHz": 19.2}, "Co2": {"Vzz_1e21_V_per_m2": 17.2, "asymmetry": 0.43, "Vzz_axis": "towards a neighbouring F", "isotope": "59Co", "quadrupole_coupling_size_MHz": 175, "highest_NQR_line_MHz": 36.7}, "F1": {"Vzz_1e21_V_per_m2": 5.28, "asymmetry": 0.17}, "F2": {"Vzz_1e21_V_per_m2": 9.59, "asymmetry": 0.45}, "F3": {"Vzz_1e21_V_per_m2": 9.73, "asymmetry": 0.09}, "F4": {"Vzz_1e21_V_per_m2": 7.35, "asymmetry": 0.23}}}, "structure": {"cell": {"a": 12.493, "b": 7.421, "c": 7.645, "beta": 124.88}, "sites": [["Cs", "4i", 0.3931, 0, 0.6238], ["Sr", "2a", 0, 0, 0], ["Co", "2c", 0, 0, 0.5], ["Co", "4e", 0.25, 0.25, 0], ["F", "4i", 0.1012, 0, 0.3708], ["F", "4i", 0.2397, 0, 0.0759], ["F", "8j", 0.1149, 0.207, 0.7015], ["F", "8j", 0.1198, 0.2929, 0.0399]], "relaxed_in": "r²SCAN+U (U = 2.3 eV on Co)", "starting_structure": "a calculated one from the Alexandria database"}, "ground_state": {"method": "r²SCAN+U", "program": "dft", "energy_above_hull_meV_per_atom": 14, "magnetic_order": "ferrimagnetic", "kind_of_order_is_decided_in_this_method": false}, "notes_on_the_results": {"notes": ["By Löwdin's projections, Co1's d orbitals hold 7.16 electrons, and dxy + dx²−y² − (dxz + dyz)/2 − dz² is +0.30, with z along the axis of Vzz; Co2's d orbitals hold 6.71 electrons, and dxy + dx²−y² − (dxz + dyz)/2 − dz² is +0.75, with z along the axis of Vzz. These counts move charge from anions to cations, so they compare only between sites with like neighbours, and to about 0.03 electron. A positive imbalance makes Vzz more positive, but uneven p orbitals, which aren't counted, often outweigh it.", "The gradients are those of the magnetic state, whose order, uneven filling of the orbitals or slight distortion can give a site a gradient or an asymmetry that the structure's symmetry forbids. Where it makes a site's atoms differ, the largest is given. Vzz runs from +8.83 to +9.73 at F3. An NQR line leaves out the hyperfine field of that order, which would split it.", "The remaining notes are on the crystal's structure and ground state.", "The crystal's relaxation moved far from the starting structure.", "The crystal's relaxation began in space group R-3m with 18 atoms in the primitive cell, and didn't keep that symmetry.", "The magnetic order is undecided, since the lowest states are too close to rank with confidence.", "The electrons with a U may settle in several states, and this is the lowest that a search found in this cell."]}, "run_times": {"this_property": ["r²SCAN+U single point with electric field gradients (18 atoms, 128 k-points, spin-polarised): 94 s on 16 vCPUs (Intel Xeon).", "r²SCAN+U single point (18 atoms, 128 k-points, spin-polarised): 2.5 min on 16 vCPUs (Intel Xeon).", "Together these used 66 vCPU-minutes."]}}